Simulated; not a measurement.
{"formula": "Y3ScO6", "space_group": "R-3", "property": "point defect", "of": {"defect": "Sc on Y's site"}, "method": {"name": "HSE06 supercell at one k-point, with the atoms relaxed from where r²SCAN left them after a search in PBEsol, and corrected for its size, with r²SCAN's changes of energy in a larger supercell of 180 atoms", "program": "VASP 6.6.1, with our DFT code for the band gap and the permittivities, and pydefect 0.10.1 for the correction", "known_error": "This sort of defect wasn't checked systematically, but donors' levels deeper than 0.1 eV were 0.3 eV from measured ones on average, and anion vacancies' 0.5 eV; it binds localised holes less deeply than our study in r²SCAN, by up to 2 eV in the widest gaps; those tests had no larger supercell and no relaxation in the hybrid."}, "notes": ["Charges from +2 to −4 were calculated, in a supercell of 80 atoms whose images lie 11.0 Å apart. There, at one mean-value k-point, away from Γ, VASP relaxed 50 defect structures with PBEsol, and then, with r²SCAN, the best at each charge that the defect held. A relaxation stops, often at its first step in the second functional, once it is predicted to gain under 4 meV more in the first or 8 meV in the second, and that gain is counted. One that runs out of steps may have up to 50 meV left. The size correction (after Kumagai and Oba) uses a static permittivity of 12.2 to 13.6 by axis.", "An electron that might trap itself beside it wasn't sought.", "The remaining notes are on the crystal's structure and ground state.", "The gap in r²SCAN is typically 20 to 30% too narrow, by our tests."], "caution": "Some of these results are doubtful; see the notes after them.", "values": {"stable_charges": null, "transition_levels": null}, "structure": {"cell": {"a": 9.444, "c": 10.956}, "sites": [["Y", "18f", 0.0412, 0.267, 0.2058], ["Sc", "3a", 0, 0, 0], ["Sc", "3b", 0, 0, 0.5], ["O", "18f", 0.0278, 0.1856, 0.8797], ["O", "18f", 0.0274, 0.2092, 0.4033]], "relaxed_in": "r²SCAN", "starting_structure": "a calculated one from the Materials Cloud three-dimensional crystals database, as copied in the data set Massive Atomic Diversity"}, "ground_state": {"method": "r²SCAN", "program": "our DFT code", "energy_above_hull_meV_per_atom": 0, "magnetic_order": "none"}, "notes_on_the_results": {"notes": ["VASP then relaxed the perfect cell and seven of the defect's structures in HSE06, on the same lattice. The perfect cell's atoms moved by up to 0.01 Å, which gained 0.01 eV, and the defect's structures were given the same moves beforehand. The valence-band top is the perfect cell's highest level, moved by r²SCAN's step from its k-point to the true top. The gap of 6.19 eV is HSE06's by our DFT code on r²SCAN's structure, less the 0.03 eV by which relaxing narrowed it at the cell's k-point.", "With r²SCAN, VASP also relaxed the states that are stable or nearly so in a larger supercell, of 180 atoms whose images lie 14.5 Å apart, and corrected them likewise. That changed their energies by +0.01 eV at +2, −0.01 eV at +1, 0.00 eV at 0, +0.05 eV at −1, +0.14 eV at −2, +0.13 eV at −3 and +0.20 eV at −4. HSE06 wasn't run in that cell, and its energies at those charges are given the same changes.", "Its levels in HSE06 aren't settled, since the study in r²SCAN, with self-interaction taken out, traps a hole on it, and the hybrid binds it less than that study does, and by under 0.6 eV if at all, starting from a structure from that study.", "Counting from the valence-band top, the study from r²SCAN's energies, in HSE06's gap of 6.22 eV on r²SCAN's structure, has (+2/+1) unsettled at 0.21 eV; (+1/0) at 0.68 eV; (0/−1) at 5.85 eV; (−1/−2) at 5.97 eV; (−2/−3) at 6.16 eV. That study's energy at a charge of +1 isn't plain r²SCAN's, whose self-interaction tends to spread a carrier. The trapped hole's energy is taken from its orbital, as calculated in the same structure without that carrier. Not all of that study's levels are settled.", "These further numbers aren't settled. By HSE06's own states, at +2, +1, 0, −1, −2, −3 and −4, the metastable (+1/0) lies 0.35 eV above the valence-band top, (+2/0) lies 0.58 eV above the valence-band top, (0/−1) lies 0.24 eV below the conduction-band bottom and (−1/−2) lies 0.20 eV below the conduction-band bottom."]}, "run_times": {"this_property": ["Our DFT code, r²SCAN single point (20 atoms, 54 k-points): 10 s on 4 vCPUs (Intel Xeon 6975P-C).", "Our DFT code, HSE06 single point with band energies (20 atoms, 3×3×3 k-mesh, bands at 6 k-points): 87 s on 16 vCPUs (AMD EPYC).", "Our DFT code, r²SCAN single point with band energies (20 atoms, 81 k-points, bands at 4 k-points): 8 s on 4 vCPUs (AMD EPYC 9R45).", "Our DFT code, r²SCAN DFPT Γ-point phonons, permittivity and Born charges with their ground state (20 atoms, 54 k-points, further k-points of its own for the field's response): 1.7 min on 16 vCPUs (Intel Xeon).", "pydefect, finite-size charge corrections, 73 runs: 2 to 4 s each on 4 vCPUs (AMD EPYC), summing to 3.1 min.", "Its runs, timed or not, include those on the perfect crystal, and the semilocal search for the defect's structures."]}}